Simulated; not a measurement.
{"formula": "Cs5ClF4", "space_group": "C2/m", "property": "refractive index and optical absorption", "method": {"name": "r²SCAN+rVV10 by independent particles, moved to HSE06's gap, without excitons, local fields, phonons or spin–orbit coupling", "program": "dft", "known_error": "In our tests on 54 crystals with direct gaps over 1.2 eV, it missed the refractive index measured below the gap by 3% on average, while Abbe numbers were about a quarter too high, and absorption near the edge was often only half the measured."}, "notes": ["The onsets rest on HSE06's gap, which is too narrow in such halides, and leave out excitons, which lower a real edge and so take back part of that error. In our tests on five, that gap lay from 1.5 eV under the measured edge of absorption to 0.3 above it.", "The remaining notes are on the crystal's structure and ground state.", "The gap of a halide in r²SCAN+rVV10 is typically 25 to 35% too narrow, by our tests."], "values": {"refractive_index_at_long_wavelengths": 1.56, "electronic_permittivity": 2.45, "refractive_index_at_589_nm": 1.58, "birefringence_at_long_wavelengths": 0.006, "birefringence_at_589_nm": 0.006, "abbe_number": 63, "onset_of_direct_absorption_at_1_per_μm_eV": 6.85, "onset_above_band_gap_eV": 0.17, "onset_of_direct_absorption_at_10_per_μm_eV": 7.54, "direct_absorption_at_589_nm_per_μm": 0, "efficiency_of_an_ideal_solar_cell_0.5_μm_thick_by_direct_absorption_percent": 0.0}, "structure": {"cell": {"a": 14.308, "b": 4.309, "c": 10.768, "beta": 119.44}, "sites": [["Cs", "2a", 0, 0, 0], ["Cs", "4i", 0.2076, 0, 0.8233], ["Cs", "4i", 0.3838, 0, 0.6205], ["Cl", "2c", 0, 0, 0.5], ["F", "4i", 0.2044, 0, 0.2847], ["F", "4i", 0.4089, 0, 0.1028]], "relaxed_in": "r²SCAN+rVV10", "starting_structure": "a calculated one from the Alexandria database"}, "ground_state": {"method": "r²SCAN+rVV10", "program": "dft", "energy_above_hull_meV_per_atom": 34, "magnetic_order": "none"}, "notes_on_the_results": {"notes": ["Every transition is moved up by 0.84 eV, which makes the least direct gap 6.68 eV, as in HSE06. That is also its band gap.", "The transition across r²SCAN+rVV10's least direct gap, at Γ, is weak: its Kane energy 2|p|²/m is 0.60 eV, as a mean over polarisations. The first transition at that point whose mean Kane energy is 1 eV or more lies 0.19 eV higher.", "Some polarisation reaches 1 per μm at 6.75 eV, and at 6.89 eV all of them do, a spread of 0.14 eV. The first polarisation lies along b and the last at 24° from a, 90° apart.", "Up to 14 eV, the mean ε₂, smoothed by 0.1 eV, has peaks of 2.3 at 10.8 eV and 4.7 at 13.3 eV."]}, "run_times": {"this_property": ["HSE06 single point with band energies (10 atoms, 24 k-points, bands at 5 k-points): 17 s on 16 vCPUs (Intel Xeon).", "r²SCAN+rVV10 single point with independent-particle optics (10 atoms, 81 k-points, 96 bands, k·p interpolation between the k-points): 90 s on 4 vCPUs (Intel Xeon).", "r²SCAN+rVV10 single point with independent-particle optics (10 atoms, 81 k-points, 1 k-point for the optics, 33 empty bands): 50 s on 4 vCPUs (Intel Xeon).", "Together these used 14 vCPU-minutes."]}}